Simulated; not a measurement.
{"formula": "TaSe3", "space_group": "P2_1/m", "property": "shifts of the vibrations at Γ with pressure", "method": {"name": "harmonic modes at Γ, from force constants by displacements in r²SCAN+rVV10, in cells with 2% less and more volume, with the shape and atoms relaxed", "program": "The DFT code, with our own scripts for the modes and their slopes", "known_error": "In our only test on a metal, Sb, the slope was nearly twice the measured one, while in 14 insulators without moments, half of 62 measured slopes, all under 10 cm⁻¹ per GPa, were met within 0.4."}, "notes": ["A Grüneisen parameter is −d ln ν/d ln V, and a slope is that times the frequency over the bulk modulus, both at zero pressure and 0 K.", "In our tests, two codes' Grüneisen parameters differed by up to 0.15 for lines above 170 cm⁻¹, and mostly by up to 0.4 for those from 90 to 150, and none under 90 was compared. For a line near 90 cm⁻¹ that pressure softens fast, they were −5.9 and −4.4.", "In our tests on 20 non-magnetic metals in r²SCAN, 1.5 times the k-points along each axis changed the highest line's Grüneisen parameter by 3% or less in 18, and by 10 and 14% in the other two.", "The cell's angles change too, so the axes' changes needn't add up to the volume's.", "The k-points can move a metal's low modes far: in our tests a denser mesh raised one by half in one metal, and made a large imaginary one real in another.", "The values leave out spin–orbit coupling."], "caution": "Some of these results are doubtful; see the notes after them.", "structure": {"cell": {"a": 9.895, "b": 3.51, "c": 10.503, "beta": 106.57}, "sites": [["Ta", "2e", 0.048, 0.25, 0.3288], ["Ta", "2e", 0.3746, 0.25, 0.8072], ["Se", "2e", 0.119, 0.25, 0.601], ["Se", "2e", 0.4253, 0.25, 0.0852], ["Se", "2e", 0.5795, 0.25, 0.3632], ["Se", "2e", 0.7425, 0.25, 0.6132], ["Se", "2e", 0.798, 0.25, 0.1319], ["Se", "2e", 0.9218, 0.25, 0.8447]], "relaxed_in": "r²SCAN+rVV10", "starting_structure": "a calculated one from the Materials Project"}, "values": {"highest_mode_slope_cm-1_per_GPa": 2.5, "highest_mode_gruneisen_parameter": 0.38, "least_gruneisen_parameter_of_modes_from_50_cm-1": 0.18, "modes": [{"frequency_cm-1": 53, "symmetry": "Ag", "allowed_in": "Raman", "gruneisen_parameter": 1.2, "slope_cm-1_per_GPa": 1.6, "kinetic_energy_and_motion": "Se 57%, Ta 43%"}, {"frequency_cm-1": 61, "symmetry": "Bg", "allowed_in": "Raman", "gruneisen_parameter": 0.4, "slope_cm-1_per_GPa": 0.6, "kinetic_energy_and_motion": "Se 56%, Ta 44%"}, {"frequency_cm-1": 63, "symmetry": "Au", "allowed_in": "infrared", "gruneisen_parameter": 0.6, "slope_cm-1_per_GPa": 0.9, "kinetic_energy_and_motion": "Se 52%, Ta 48%"}, {"frequency_cm-1": 74, "symmetry": "Bu", "allowed_in": "infrared", "gruneisen_parameter": 1.2, "slope_cm-1_per_GPa": 2.1, "kinetic_energy_and_motion": "Se 59%, Ta 41%"}, {"frequency_cm-1": 77, "symmetry": "Bg", "allowed_in": "Raman", "gruneisen_parameter": 0.9, "slope_cm-1_per_GPa": 1.8, "kinetic_energy_and_motion": "Ta 54%, Se 46%"}, {"frequency_cm-1": 84, "symmetry": "Ag", "allowed_in": "Raman", "gruneisen_parameter": 1.2, "slope_cm-1_per_GPa": 2.6, "kinetic_energy_and_motion": "Se 61%, Ta 39%"}, {"frequency_cm-1": 94, "symmetry": "Bu", "allowed_in": "infrared", "gruneisen_parameter": 0.8, "slope_cm-1_per_GPa": 1.9, "kinetic_energy_and_motion": "Ta 54%, Se 46%"}, {"frequency_cm-1": 101, "symmetry": "Ag", "allowed_in": "Raman", "gruneisen_parameter": 0.8, "slope_cm-1_per_GPa": 2.1, "kinetic_energy_and_motion": "Ta 51%, Se 49%"}, {"frequency_cm-1": 105, "symmetry": "Bu", "allowed_in": "infrared", "gruneisen_parameter": 0.2, "slope_cm-1_per_GPa": 0.5, "kinetic_energy_and_motion": "Se 91%"}, {"frequency_cm-1": 108, "symmetry": "Ag", "allowed_in": "Raman", "gruneisen_parameter": 1.0, "slope_cm-1_per_GPa": 2.6, "kinetic_energy_and_motion": "Se 62%, Ta 38%"}, {"frequency_cm-1": 111, "symmetry": "Au", "allowed_in": "infrared", "gruneisen_parameter": 0.6, "slope_cm-1_per_GPa": 1.6, "kinetic_energy_and_motion": "Se 97%"}, {"frequency_cm-1": 116, "symmetry": "Bu", "allowed_in": "infrared", "gruneisen_parameter": 0.5, "slope_cm-1_per_GPa": 1.4, "kinetic_energy_and_motion": "Se 81%, Ta 19%"}, {"frequency_cm-1": 121, "symmetry": "Ag", "allowed_in": "Raman", "gruneisen_parameter": 0.4, "slope_cm-1_per_GPa": 1.1, "kinetic_energy_and_motion": "Se 63%, Ta 37%"}, {"frequency_cm-1": 127, "symmetry": "Bg", "allowed_in": "Raman", "gruneisen_parameter": 0.6, "slope_cm-1_per_GPa": 1.9, "kinetic_energy_and_motion": "Se 81%, Ta 19%"}, {"frequency_cm-1": 127, "symmetry": "Ag", "allowed_in": "Raman", "gruneisen_parameter": 0.5, "slope_cm-1_per_GPa": 1.5, "kinetic_energy_and_motion": "Se 81%, Ta 19%"}, {"frequency_cm-1": 131, "symmetry": "Bu", "allowed_in": "infrared", "gruneisen_parameter": 0.8, "slope_cm-1_per_GPa": 2.6, "kinetic_energy_and_motion": "Se 91%"}, {"frequency_cm-1": 137, "symmetry": "Au", "allowed_in": "infrared", "gruneisen_parameter": 0.6, "slope_cm-1_per_GPa": 1.9, "kinetic_energy_and_motion": "Se 88%"}, {"frequency_cm-1": 140, "symmetry": "Bg", "allowed_in": "Raman", "gruneisen_parameter": 0.6, "slope_cm-1_per_GPa": 2.2, "kinetic_energy_and_motion": "Se 99%"}, {"frequency_cm-1": 142, "symmetry": "Ag", "allowed_in": "Raman", "gruneisen_parameter": 0.7, "slope_cm-1_per_GPa": 2.3, "kinetic_energy_and_motion": "Se 90%"}, {"frequency_cm-1": 142, "symmetry": "Bg", "allowed_in": "Raman", "gruneisen_parameter": 0.6, "slope_cm-1_per_GPa": 2.3, "kinetic_energy_and_motion": "Se 99%"}, {"frequency_cm-1": 143, "symmetry": "Au", "allowed_in": "infrared", "gruneisen_parameter": 0.7, "slope_cm-1_per_GPa": 2.3, "kinetic_energy_and_motion": "Se 91%"}, {"frequency_cm-1": 146, "symmetry": "Au", "allowed_in": "infrared", "gruneisen_parameter": 0.7, "slope_cm-1_per_GPa": 2.6, "kinetic_energy_and_motion": "Se 99%"}, {"frequency_cm-1": 153, "symmetry": "Bg", "allowed_in": "Raman", "gruneisen_parameter": 0.3, "slope_cm-1_per_GPa": 1.1, "kinetic_energy_and_motion": "Se 95%"}, {"frequency_cm-1": 162, "symmetry": "Bu", "allowed_in": "infrared", "gruneisen_parameter": 0.3, "slope_cm-1_per_GPa": 1.2, "kinetic_energy_and_motion": "Se 83%, Ta 17%; stretches Se–Se"}, {"frequency_cm-1": 163, "symmetry": "Ag", "allowed_in": "Raman", "gruneisen_parameter": 0.5, "slope_cm-1_per_GPa": 2.1, "kinetic_energy_and_motion": "Se 96%"}, {"frequency_cm-1": 166, "symmetry": "Bu", "allowed_in": "infrared", "gruneisen_parameter": 0.9, "slope_cm-1_per_GPa": 3.8, "kinetic_energy_and_motion": "Se 94%; stretches Ta–Se"}, {"frequency_cm-1": 175, "symmetry": "Au", "allowed_in": "infrared", "gruneisen_parameter": 0.43, "slope_cm-1_per_GPa": 1.9, "kinetic_energy_and_motion": "Se 57%, Ta 43%; stretches Ta–Se"}, {"frequency_cm-1": 176, "symmetry": "Ag", "allowed_in": "Raman", "gruneisen_parameter": 0.18, "slope_cm-1_per_GPa": 0.8, "kinetic_energy_and_motion": "Se 86%"}, {"frequency_cm-1": 183, "symmetry": "Bg", "allowed_in": "Raman", "gruneisen_parameter": 0.6, "slope_cm-1_per_GPa": 2.7, "kinetic_energy_and_motion": "Se 60%, Ta 40%; stretches Ta–Se"}, {"frequency_cm-1": 184, "symmetry": "Bu", "allowed_in": "infrared", "gruneisen_parameter": 0.57, "slope_cm-1_per_GPa": 2.6, "kinetic_energy_and_motion": "Se 98%"}, {"frequency_cm-1": 185, "symmetry": "Au", "allowed_in": "infrared", "gruneisen_parameter": 0.65, "slope_cm-1_per_GPa": 3.0, "kinetic_energy_and_motion": "Se 59%, Ta 41%; stretches Ta–Se"}, {"frequency_cm-1": 186, "symmetry": "Bg", "allowed_in": "Raman", "gruneisen_parameter": 0.46, "slope_cm-1_per_GPa": 2.1, "kinetic_energy_and_motion": "Se 63%, Ta 37%; stretches Ta–Se"}, {"frequency_cm-1": 201, "symmetry": "Ag", "allowed_in": "Raman", "gruneisen_parameter": 0.61, "slope_cm-1_per_GPa": 3.0, "kinetic_energy_and_motion": "Se 97%; stretches Ta–Se"}, {"frequency_cm-1": 208, "symmetry": "Ag", "allowed_in": "Raman", "gruneisen_parameter": 0.48, "slope_cm-1_per_GPa": 2.5, "kinetic_energy_and_motion": "Se 70%, Ta 30%; stretches Ta–Se"}, {"frequency_cm-1": 211, "symmetry": "Bu", "allowed_in": "infrared", "gruneisen_parameter": 0.51, "slope_cm-1_per_GPa": 2.6, "kinetic_energy_and_motion": "Se 68%, Ta 32%; stretches Ta–Se"}, {"frequency_cm-1": 217, "symmetry": "Ag", "allowed_in": "Raman", "gruneisen_parameter": 0.46, "slope_cm-1_per_GPa": 2.5, "kinetic_energy_and_motion": "Se 83%, Ta 17%; stretches Ta–Se"}, {"frequency_cm-1": 221, "symmetry": "Bu", "allowed_in": "infrared", "gruneisen_parameter": 0.51, "slope_cm-1_per_GPa": 2.8, "kinetic_energy_and_motion": "Se 77%, Ta 23%; stretches Ta–Se"}, {"frequency_cm-1": 227, "symmetry": "Ag", "allowed_in": "Raman", "gruneisen_parameter": 0.57, "slope_cm-1_per_GPa": 3.2, "kinetic_energy_and_motion": "Se 91%; stretches Ta–Se"}, {"frequency_cm-1": 228, "symmetry": "Bu", "allowed_in": "infrared", "gruneisen_parameter": 0.51, "slope_cm-1_per_GPa": 2.9, "kinetic_energy_and_motion": "Se 79%, Ta 21%; stretches Ta–Se"}, {"frequency_cm-1": 235, "symmetry": "Bu", "allowed_in": "infrared", "gruneisen_parameter": 0.42, "slope_cm-1_per_GPa": 2.5, "kinetic_energy_and_motion": "Se 77%, Ta 23%; stretches Ta–Se"}, {"frequency_cm-1": 237, "symmetry": "Ag", "allowed_in": "Raman", "gruneisen_parameter": 0.46, "slope_cm-1_per_GPa": 2.7, "kinetic_energy_and_motion": "Se 68%, Ta 32%; stretches Ta–Se"}, {"frequency_cm-1": 237, "symmetry": "Bu", "allowed_in": "infrared", "gruneisen_parameter": 0.4, "slope_cm-1_per_GPa": 2.3, "kinetic_energy_and_motion": "Se 73%, Ta 27%; stretches Ta–Se"}, {"frequency_cm-1": 240, "symmetry": "Ag", "allowed_in": "Raman", "gruneisen_parameter": 0.55, "slope_cm-1_per_GPa": 3.3, "kinetic_energy_and_motion": "Se 74%, Ta 26%; stretches Ta–Se"}, {"frequency_cm-1": 261, "symmetry": "Ag", "allowed_in": "Raman", "gruneisen_parameter": 0.45, "slope_cm-1_per_GPa": 3.0, "kinetic_energy_and_motion": "Se 72%, Ta 28%; stretches Ta–Se"}, {"frequency_cm-1": 263, "symmetry": "Bu", "allowed_in": "infrared", "gruneisen_parameter": 0.38, "slope_cm-1_per_GPa": 2.5, "kinetic_energy_and_motion": "Se 69%, Ta 31%; stretches Ta–Se"}], "bulk_modulus_GPa": 40, "percent_change_of_axes_for_1_percent_of_volume": {"a": 0.46, "b": 0.16, "c": 0.56}}, "ground_state": {"method": "r²SCAN+rVV10", "program": "dft", "energy_above_hull_meV_per_atom": 0, "magnetic_order": "none"}, "notes_on_the_results": {"notes": ["If it's really a metal, free electrons largely hide the infrared lines.", "A separate calculation of its harmonic spectrum, by frozen waves, found no imaginary mode at its own wavevectors.", "The remaining notes are on the crystal's structure and ground state.", "The ground state's bands, in r²SCAN+rVV10, touch or overlap only slightly, and that functional can close a real gap."]}, "run_times": {"this_property": ["r²SCAN+rVV10 relaxation in a fixed cell, 9 runs (16 atoms, 264 k-points): from 45 s (4 steps) to 79 s (6 steps) on 16 vCPUs (AMD EPYC), summing to 8.8 min.", "r²SCAN+rVV10 finite-difference Γ-point phonons with their ground state, 3 runs (16 atoms, 264 k-points): 30 to 32 min each on 16 vCPUs (AMD EPYC), summing to 92 min.", "Together these used 27 vCPU-hours."]}}